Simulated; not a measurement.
{"formula": "Ti2TaVC4", "space_group": "P2/m", "property": "magnetic ground state among collinear orders", "method": {"name": "r²SCAN", "program": "dft", "known_error": "On metals of V to Ni other than oxides and halides in our tests, it told rightly whether a magnet has a net moment or is an antiferromagnet in 82 of 96, made strong magnets' net moments 14% too large on average, and gave moments to 13 of 22 that have no magnetic order. Its competing phases and elements may have used any of our builds. Put on one zero, their energies agreed within 0.13 meV per atom in nine of ten, but about one magnetic run in fifty ended in another state."}, "notes": ["The moments are spins alone, and a site's is that within a sphere whose radius is about 0.4 of its atom's shortest bond.", "The values with spin–orbit coupling rest on a further run, with no atom moved and the spins started along c. All the others leave it out.", "The polarisation is averaged over about 0.1 eV.", "Moments that are too large can reverse the polarisation's sign, as they do in iron.", "In our tests r²SCAN made most magnetic metals' net moments too large, a few by over half. A weak moment can be several times too large, and even a large one may not be real."], "caution": "Some of these results are doubtful; see the notes after them.", "structure": {"cell": {"a": 5.284, "b": 3.059, "c": 5.304, "beta": 109.46}, "sites": [["Ti", "1a", 0, 0, 0], ["Ti", "1e", 0.5, 0.5, 0], ["Ta", "1f", 0, 0.5, 0.5], ["V", "1g", 0.5, 0, 0.5], ["C", "2m", 0.2555, 0, 0.7508], ["C", "2n", 0.2572, 0.5, 0.2542]], "relaxed_in": "r²SCAN", "starting_structure": "a calculated one from the Alexandria database"}, "values": {"magnetic_order": "ferromagnetic", "kind_of_order_is_decided_in_this_method": false, "net_moment_μB_per_formula_unit": 0.37, "magnetisation_T": 0.053, "site_moments_μB": {"V": 0.3}, "spin_polarisation_at_fermi_level_percent": 7, "with_spin_orbit": {"sizes_of_spin_moments_μB": {"V": 0.29}, "net_spin_moment_μB_per_formula_unit": 0.37}, "without_it_on_the_same_k_points": {"sizes_of_spin_moments_μB": {"V": 0.29}, "net_spin_moment_μB_per_formula_unit": 0.37}, "list_of_orders": [{"order": "parallel spins", "energy_meV_per_magnetic_atom": 0}, {"order": "spins opposed in none of the V–V pairs at 3.06 Å and all at 5.28 Å", "energy_meV_per_magnetic_atom": 11.1}, {"order": "spins opposed in half of the V–V pairs at 3.06 Å and none at 5.28 Å", "energy_meV_per_magnetic_atom": 13.5}, {"order": "spins opposed in all of the V–V pairs at 3.06 Å and none at 5.28 Å", "energy_meV_per_magnetic_atom": 13.9}]}, "ground_state": {"method": "r²SCAN", "program": "dft", "energy_above_hull_meV_per_atom": 48}, "notes_on_the_results": {"notes": ["By their coarse meshes of k-points, the list's energies can be several meV off.", "The magnetic order is undecided, since the lowest states are too close to rank with confidence. One of them has no moments, and the values are for another. DFT often gives a metal weak moments that the real one lacks, so this one's may not be real.", "This is the lowest state found from ten collinear starts. The list's distances and energies, per V, are from rougher runs with fewer k-points, on the structure relaxed from parallel spins. With the full k-points, and relaxed only where that promised a gain, the best other state, which has no moments, lies 1.2 meV per V higher. The list leaves out the state without moments, which lies at +15.7."]}}